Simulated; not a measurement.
{"formula": "MgAl2O4", "space_group": "Fd-3m", "property": "the electronic and static permittivities, Born charges and optical vibrations at Γ", "method": {"name": "the dielectric response, starting from the crystal as relaxed in revPBE+D3", "program": "our DFT code", "run_in": "revPBE+D3", "as_run": ["Our DFT code calculated the response to a field and the vibrations at Γ by perturbation theory in revPBE+D3, for the relaxed crystal."], "by_quantity": ["birefringence: revPBE+D3, of the electrons alone, at long wavelengths; in size", "refractive index: revPBE+D3, of the electrons alone, at long wavelengths"], "in_general": "Perturbation theory gives the electronic permittivity and, except in most magnets, the Born charges. Where it can't take the ground state's functional, another stands in. Harmonic vibrations give the ions' part. Against measurements, r²SCAN's electronic permittivity was typically 5% off (HSE06's 2%), at worst 31% high or 66% low, and the top frequency 3%. Across 120 crystals, r²SCAN's static permittivity was typically 4% off below 20, and 21% above. Our DFT code gives the electrons' response and force constants. A repeat uses VASP. Our own scripts take slopes where runs give only forces or Berry phases, impose symmetry and sum rules, find the modes, and apply Gonze and Lee's formulas."}, "notes": ["Our DFT code calculated the response to a field and the vibrations at Γ by perturbation theory in revPBE+D3, for the relaxed crystal."], "structure": {"origin_choice": 2, "cell": {"a": 8.105}, "sites": [["Mg", "8a", 0.125, 0.125, 0.125], ["Al", "16d", 0.5, 0.5, 0.5], ["O", "32e", 0.2632, 0.2632, 0.2632]], "relaxed_in": "revPBE+D3", "starting_structure": "a measured one from the Crystallography Open Database"}, "values": {"electronic_permittivity": 3.06, "static_permittivity": 8.2, "refractive_index": 1.749, "birefringence": 0, "lowest_optical_vibration_at_Γ_in_cm⁻¹": 254, "highest_vibration_at_Γ_without_the_longitudinal_shift_in_cm⁻¹": 758, "highest_vibration_at_Γ_with_the_longitudinal_shift_in_cm⁻¹": 838}, "notes_on_the_results": {"notes": ["Electronic permittivity ε∞, with the ions held: 3.06. Well below the gap and above the vibrations, the mean gives a refractive index of 1.749.", "Born charges in e, as means over directions: Mg +2.04, Al +2.79 (principal values +2.49, +2.49 and +3.37), O −1.90.", "Static permittivity, with the ions free and the cell held: 8.18. Of the 5.13 that the ions add to the mean, 4.21 comes from the vibration at 471 cm⁻¹ (kinetic energy 52% Al and 43% O) and 0.58 from that at 672 cm⁻¹ (63% O and 34% Al). The lowest vibration that adds 0.1 or more is at 296 cm⁻¹ (49% Mg, 26% Al and 24% O), and adds 0.31. The polar vibrations' mean frequency, weighted by what each adds and taken over inverse squares, is 463 cm⁻¹.", "Optical vibrations at Γ, without the longitudinal shift, in cm⁻¹: 254 (×3), 296* (×3), 309 (×3), 338 (×3), 386 (×2), 397 (×2), 455 (×3), 471* (×3), 553 (×3), 577* (×3), 591 (×2), 652, 664 (×3), 672* (×3), 743, 758. Those marked * are infrared-active. The lowest one's kinetic energy is 79% Al and 21% O, and the highest one's 100% O. With the field that a long polar wave brings, the highest frequency in any direction is 838 cm⁻¹, and that vibration's kinetic energy is 57% O and 35% Al."]}, "run_times": {"this_calculation": ["Our DFT code, revPBE+D3 DFPT Γ-point phonons, permittivity and Born charges with their ground state (14 atoms, 4×4×4 k-mesh, 4×4×4 k-mesh for the field's response in a reduced basis): 50 s on 4 vCPUs (Intel Xeon)."]}}